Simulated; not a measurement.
{"formula": "BaPd2PtAs2", "space_group": "I4/mmm", "property": "plasma frequency and Fermi velocity", "method": {"name": "r²SCAN", "program": "The DFT code and BoltzTraP2 26.3.1", "known_error": "In our tests on 28 metals, its plasma frequencies missed the measured ones by 13% in the median and were mostly too high, most of all in the magnets Fe and FeSn, at 1.7 and 2.6 times the measured."}, "notes": ["BoltzTraP2 interpolated the bands from 153 irreducible k-points. The sums over the Fermi surface are at 300 K, without spin–orbit coupling. The plasma frequency is Drude's, unscreened. All electrons are taken to have one mean free path λ, which isn't calculated. Correlations that make electrons heavier are left out."], "structure": {"cell": {"a": 4.622, "c": 13.083}, "sites": [["Ba", "2a", 0, 0, 0], ["Pd", "4d", 0, 0.5, 0.25], ["Pt", "2b", 0, 0, 0.5], ["As", "4e", 0, 0, 0.3203]], "relaxed_in": "r²SCAN", "starting_structure": "a calculated one from the Alexandria database"}, "values": {"plasma_frequency_eV": 4.56, "rms_fermi_velocity_1e5_m_per_s": 6.72, "resistivity_times_mean_free_path_1e-16_ohm_m2": 16.7, "lowest_plasma_frequency_eV": 3.64, "highest_plasma_frequency_eV": 5.99, "resistivity_times_mean_free_path_along_best_axis_1e-16_ohm_m2": 10.3, "resistivity_times_mean_free_path_along_worst_axis_1e-16_ohm_m2": 24.2}, "ground_state": {"method": "r²SCAN", "program": "dft", "energy_above_hull_meV_per_atom": 84, "magnetic_order": "none"}, "notes_on_the_results": {"notes": ["The plasma frequency is 3.64 eV in the ab plane and 5.99 along c, with a root mean square of 4.56. On their own k-mesh, these sums have 0.41 states per eV and atom at the Fermi level.", "The resistivity times λ is 24.2 × 10⁻¹⁶ Ω m² in the ab plane and 10.3 along c, with a harmonic mean of 16.7."]}, "run_times": {"this_property": ["r²SCAN single point with band energies, 2 runs (6 atoms, 288 k-points): 15 s (bands at 60 k-points) and 18 s (bands at 153 k-points) on 4 vCPUs (AMD EPYC).", "r²SCAN single point with band energies (6 atoms, 288 k-points, bands at 320 k-points): 8 s on 16 vCPUs (AMD EPYC).", "BoltzTraP2, band interpolation and Boltzmann transport, 2 runs (6 atoms, 4 bands): 5 s (153 irreducible k-points) and 6 s (60 irreducible k-points) on 4 vCPUs (AMD EPYC).", "Together these used 5.1 vCPU-minutes."]}}